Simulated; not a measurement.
{"formula": "AuInS2", "space_group": "P2_1", "property": "Mössbauer parameters", "of": {"nucleus": "197Au"}, "method": {"name": "r²SCAN+rVV10", "program": "dft", "known_error": "Those of linear gold(I) were 11 to 38% too small, and those of square-planar gold(III) up to 1.9 mm/s off, most of all where the measured one is near zero."}, "notes": ["Spin–orbit coupling is left out, which can move the gradients at and beside Au and In. In our tests it moved some heavy elements' by next to nothing, and Bi's in Bi₂Se₃ by over half.", "The remaining notes are on the crystal's structure and ground state.", "With spin–orbit coupling a gap in r²SCAN+rVV10 is usually too narrow, so it needn't be nearer the real one than the gap without."], "caution": "The crystal's structure or ground state is in some doubt; see the notes after the results.", "values": {"sites": {"Au": {"isomer_shift_mm_per_s": null, "quadrupole_splitting_mm_per_s": -4.88, "Vzz_1e21_V_per_m2": -45.0, "asymmetry": 0.37, "Vzz_axis": "towards a neighbouring S"}}}, "structure": {"cell": {"a": 3.728, "b": 6.038, "c": 8.717, "beta": 100.22}, "sites": [["Au", "2a", -0.0018, 0, 0.0013], ["In", "2a", 0.2875, 0.1791, 0.5938], ["S", "2a", 0.1196, 0.7476, 0.2009], ["S", "2a", 0.2978, 0.76, 0.6027]], "relaxed_in": "r²SCAN+rVV10", "starting_structure": "a calculated one from the Alexandria database"}, "ground_state": {"method": "r²SCAN+rVV10", "program": "dft", "energy_above_hull_meV_per_atom": 59, "magnetic_order": "none"}, "notes_on_the_results": {"notes": ["The parameters are for atoms at rest. Velocities are for the γ ray of 77.3 keV. The splitting has the sign of eQVzz, for the ground level's tabulated quadrupole moment Q of +547 mb (Stone, IAEA, INDC(NDS)-0833, 2021).", "At Au the isomer shift comes out as +1.47 mm/s.", "By Löwdin's projections in the DFT code, Au's d orbitals hold 9.69 electrons, and dxy + dx²−y² − (dxz + dyz)/2 − dz² is +0.24, with z along the axis of Vzz. These counts move charge from anions to cations, so they compare only between sites with like neighbours, and to about 0.03 electron. A positive imbalance makes Vzz more positive, but uneven p orbitals, which aren't counted, often outweigh it.", "The isomer shift is against a source in Pt, from the density at the nucleus by a straight line that is fitted to the measured shifts of 12 sites. It misses those by nearly a fifth of their range, so the shift isn't given as a value.", "The remaining notes are on the crystal's structure and ground state.", "The crystal lies 59 meV per atom above another structure of this formula, one from OQMD in space group R-3m.", "At its size, the gap in r²SCAN+rVV10 is typically 20 to 40% too narrow, by our tests, and can be under half the real one."]}, "run_times": {"this_property": ["r²SCAN+rVV10 single point with electric field gradients (8 atoms, 200 k-points): 38 s on 4 vCPUs (Intel Xeon).", "r²SCAN+rVV10 single point (8 atoms, 200 k-points): 58 s on 4 vCPUs (Intel Xeon).", "Together these used 6.4 vCPU-minutes."]}}